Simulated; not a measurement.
{"title": "Ti dissolved in MoP", "series": ["Guests in MoP, between the sites", "Guests in MoP, on the Mo site", "Ti in conducting borides, oxides and phosphides, between the sites", "Ti in conducting borides, oxides and phosphides, on a metal's site"], "method": "Plane-wave PAW DFT in our DFT code, in a neutral periodic cell of the ideal crystal, of fixed size, at 0 K, with no zero-point energy or spin–orbit coupling. The learned potential PET-OMat-S 1.0 proposed starting structures, and gives none of the values. r²SCAN relaxed them with quicker settings: a 2×2×2 k-mesh, a smearing of 0.2 eV, coarser grids, larger cores for a host's late metals, and plane waves that fade out around 390 eV. r²SCAN's energies are single points at those structures, on a 5×5×5 mesh (interpolated from a coarser one) with that cutoff at 450 eV and a search for lower electronic and magnetic states, and are extrapolated from a smearing of 0.1 eV to none. PBEsol, RPBE and optB86b-vdW gave single points on the coarse mesh, with spin only where r²SCAN has moments and with those structures stretched to each one's own lattice, and take r²SCAN's correction for the mesh.", "definitions": "A solution energy is that of putting one guest atom in the crystal, and is positive where that costs energy. The guest comes from hexagonal close-packed Ti. A removed host atom goes to a reservoir at either of two limits. Each is where the host meets that pure element (body-centred cubic Mo; black P) or, if that comes first, where the other element's vacancies cost nothing. Each method has its own limits, which are named as in r²SCAN. These are outer bounds, which ignore antisites, the host's other compounds and any that the guest would form. A relaxation volume is by how much the defect would swell the crystal at a fixed shape (which the bulk modulus also assumes), from the cell's pressure. The strain energy is roughly what that swelling would take off the solution energy, and hasn't been taken off. A route's highest saddle includes the making of any vacancy, and so is its activation energy in equilibrium, along its easiest direction. Routes and sites that aren't listed aren't compared, and may be lower.", "known_errors": "These solution energies haven't been checked against measurements. Interstitials' barriers in compounds haven't been checked against measurements. In compounds, activation energies were on average 51% off the measured ones, and 9 of 10 were too high. That misses our mark for the values. In tests, a final mesh 1.6 times as dense moved 9 solution energies by 0.03 eV on average (0.9% of their size, and 0.06 eV at most). Cells of twice the size moved 15 solution energies by 0.05 eV on average (1.4% of their size, and 0.19 eV at most). VASP in our DFT code's place moved 9 solution energies by 0.01 eV on average (0.3% of their size, and 0.03 eV at most).", "doubts": ["Some of these results are doubtful; see the notes after them."], "host": {"name": "MoP", "structure": "WC type", "space_group": "P-6m2 (187)", "r²SCAN lattice constants, Å": [3.236, 3.236, 3.181], "r²SCAN bulk modulus, GPa": 233, "supercell": "128 sites, at least 12.73 Å from their images", "formation energy, eV per atom": {"r²SCAN": -0.71, "PBEsol": -0.76, "RPBE": -0.63, "optB86b-vdW": -0.69}, "r²SCAN mean Bader charges, e": {"Mo": 0.81, "P": -0.81}, "r²SCAN chemical potentials, in eV from the pure elements'": {"Mo-rich": {"Mo": 0.0, "P": -1.41}, "P-rich": {"Mo": -1.41, "P": 0.0}}}, "sites": {"on the Mo site": {"solution energy, eV": {"against pure Mo": {"r²SCAN": -0.95, "PBEsol": -0.92, "RPBE": -0.87, "optB86b-vdW": -0.98}, "Mo-rich": {"r²SCAN": -0.95, "PBEsol": -0.92, "RPBE": -0.87, "optB86b-vdW": -0.98}, "P-rich": {"r²SCAN": -2.36, "PBEsol": -2.44, "RPBE": -2.13, "optB86b-vdW": -2.35}}, "agreement": "r²SCAN, PBEsol, RPBE and optB86b-vdW put its value against pure Mo from -0.98 to -0.87 eV, a spread of 12% of r²SCAN's value.", "in r²SCAN": {"guest's nearest atoms' distances, Å": {"P": [2.46, 2.46, 2.46, 2.46, 2.46, 2.46], "Mo": [3.19, 3.19]}, "guest's Bader charge, e": 1.42, "guest's Bader volume, Å³": 9.4, "guest's moment, μB": 0.0, "relaxation volume, Å³": 1.3, "those distances in the perfect crystal, Å": {"P": [2.45, 2.45, 2.45, 2.45, 2.45, 2.45], "Mo": [3.18, 3.18]}, "guest's distance from the site, Å": 0.0, "largest move of a host atom, Å": 0.01, "strain energy of the fixed cell, eV": 0.0, "atoms around the guest (x y z from it, Å)": "P 1.62 -0.94 1.60; P -1.62 -0.93 1.60; P 0.00 1.87 1.60; P 1.62 -0.94 -1.60; P 0.00 1.87 -1.60; P -1.62 -0.93 -1.60; Mo 0.00 0.00 3.19; Mo 0.00 0.00 -3.19; Mo 1.62 2.81 0.00; Mo -1.62 -2.81 0.00; Mo -1.62 2.80 0.00; Mo -3.24 0.00 0.00; Mo 1.62 -2.81 0.00; Mo 3.24 0.00 0.00"}}, "added, as an interstitial": {"solution energy, eV": {"r²SCAN": 5.58, "PBEsol": 5.54, "RPBE": 5.46, "optB86b-vdW": 5.51}, "agreement": "r²SCAN, PBEsol, RPBE and optB86b-vdW put it from 5.46 to 5.58 eV, a spread of 2% of r²SCAN's value.", "in r²SCAN": {"form": "The guest lies off the sites, 0.98 Å from the nearest. Empty or shared site: P (1.0 Å from the guest). An atom of P (2.3 Å from the guest) lies off the sites, 2.23 Å from an atom of P.", "guest's nearest atoms' distances, Å": {"P": [2.32, 2.48, 2.56], "Mo": [2.44, 2.44, 2.53, 2.54]}, "guest's Bader charge, e": 1.13, "guest's Bader volume, Å³": 9.4, "guest's moment, μB": 0.0, "relaxation volume, Å³": 17.1, "atoms around the guest (x y z from it, Å)": "P -1.51 -1.77 0.00; Mo 1.77 -0.01 1.68; Mo 1.76 -0.02 -1.69; P 1.65 1.84 -0.01; Mo -1.93 0.01 1.64; Mo -1.92 0.01 -1.65; P -1.75 1.87 -0.01; Mo -0.05 2.71 1.58; Mo -0.05 2.71 -1.59; P -0.05 -0.93 3.10; P -0.05 -0.93 -3.11; Mo -0.06 -2.86 1.58; Mo -0.06 -2.85 -1.59; P 3.21 -1.00 -0.01", "strain energy of the fixed cell, eV": 0.12}}}, "compared": {"Mo-rich": {"lowest of these sites": {"r²SCAN": "Mo site", "PBEsol": "Mo site", "RPBE": "Mo site", "optB86b-vdW": "Mo site"}, "each route's highest saddle over the guest on its lowest site, eV": {"as an interstitial": {"r²SCAN": 7.22, "PBEsol": 7.19, "RPBE": 6.97, "optB86b-vdW": 7.19}, "by Mo vacancies": {"r²SCAN": 6.27, "PBEsol": 6.55, "RPBE": 5.9, "optB86b-vdW": 6.2}}, "lowest of these routes": {"r²SCAN": "by Mo vacancies", "PBEsol": "by Mo vacancies", "RPBE": "by Mo vacancies", "optB86b-vdW": "by Mo vacancies"}}, "P-rich": {"lowest of these sites": {"r²SCAN": "Mo site", "PBEsol": "Mo site", "RPBE": "Mo site", "optB86b-vdW": "Mo site"}, "each route's highest saddle over the guest on its lowest site, eV": {"as an interstitial": {"r²SCAN": 8.63, "PBEsol": 8.71, "RPBE": 8.23, "optB86b-vdW": 8.56}, "by Mo vacancies": {"r²SCAN": 4.86, "PBEsol": 5.03, "RPBE": 4.64, "optB86b-vdW": 4.83}}, "lowest of these routes": {"r²SCAN": "by Mo vacancies", "PBEsol": "by Mo vacancies", "RPBE": "by Mo vacancies", "optB86b-vdW": "by Mo vacancies"}}}, "notes_on_the_results": {"doubts": ["The route by Mo vacancies has doubts, which its own record lists."]}, "run_times": ["r²SCAN relaxation of the perfect supercell, in our DFT code (128 atoms): 72 s on 16 vCPUs (AMD EPYC).", "r²SCAN single points at the full cutoff, on the fine mesh with a search for lower electronic states, and on the coarse mesh, in our DFT code (128 atoms): 1,116 s on 16 vCPUs (Intel Xeon).", "single points in PBEsol, RPBE, optB86b-vdW, in our DFT code (128 atoms): 131 s on 8 vCPUs (AMD EPYC).", "relaxations of a reference crystal or molecule in each functional, in our DFT code, 8 runs (1 to 8 atoms): 5 to 62 s each on 8 vCPUs (AMD EPYC).", "a search for single sites' forms with the learned potential PET-OMat-S 1.0, which only proposes structures (128 atoms): 31 s on 4 vCPUs (AMD EPYC).", "r²SCAN relaxations of one site, in our DFT code (128 atoms): 249 s on 8 vCPUs (AMD EPYC).", "r²SCAN single points at the full cutoff, on the fine mesh with a search for lower electronic states, and on the coarse mesh, in our DFT code, 6 runs (128 to 129 atoms): 35 to 50 s each on one H100.", "single points in PBEsol, RPBE, optB86b-vdW, in our DFT code, 2 runs (128 to 129 atoms): 12 to 44 s each on one H100.", "a search for forms and paths with the learned potential PET-OMat-S 1.0, which only proposes structures (129 atoms): 569 s on 8 vCPUs (AMD EPYC).", "a stretch of the search for the lowest path, which is many r²SCAN relaxations and elastic bands, in our DFT code (129 atoms): 533 s on one H100.", "single points in HSE06, in our DFT code (129 atoms): 70 s on one H100."]}